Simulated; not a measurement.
{"formula": "La3Cu4Sb4O2", "space_group": "I4/mmm", "property": "relaxed structure and formation energy", "method": {"name": "r²SCAN", "program": "dft", "known_error": "On compounds other than oxides and halides in our tests, it missed measured formation enthalpies by 0.06 eV per atom and volumes by 1.6% on average. Its competing phases and elements may have used any of our builds. Put on one zero, their energies agreed within 0.13 meV per atom in nine of ten, but about one magnetic run in fifty ended in another state."}, "notes": ["A learned potential took the relaxation's first steps, and DFT finished it. No distortion of lower symmetry was looked for, except any that an order of spins or orbitals brings, so the crystal may be unstable against one.", "The values with spin–orbit coupling rest on a further run, with no atom moved. All the others leave it out.", "The hull is built from a list of measured and predicted phases of these elements, in the same method. Most of those were relaxed by a learned potential and then loosely by DFT, which in a few left the potential's cell as it was.", "In our tests the cohesive energies of 22 transition metals missed by 0.4 eV per atom on average, and a compound carries its elements' errors in proportion.", "The states at the Fermi level are averaged over about 0.1 eV.", "A label such as La1 counts that element's sites, in the structure's order.", "The formation energy is relative to double hcp La, fcc Cu, rhombohedral Sb and O₂ molecules.", "Our list of phases has no other structure of this formula, so none was compared."], "values": {"formation_energy_eV_per_atom": -1.363, "energy_above_hull_meV_per_atom": 36, "cohesive_energy_eV_per_atom": 4.69, "band_gap_eV": 0.0, "states_at_fermi_level_per_eV_per_atom": 0.24, "unenhanced_sommerfeld_coefficient_mJ_per_K2_per_mol_of_atoms": 0.56, "density_g_per_cm3": 7.27, "volume_Å3_per_atom": 20.9, "magnetic_order": "none", "formation_energy_with_spin_orbit_eV_per_atom": -1.364, "band_gap_with_spin_orbit_eV": 0.0, "states_at_fermi_level_with_spin_orbit_per_eV_per_atom": 0.25, "dimensions_of_bonding": 3, "is_polar": false, "nearest_neighbours_Å": {"La–O": 2.42, "Cu–Sb": 2.58, "La–Sb": 3.36}, "neighbours": {"La1": "8 Sb at 3.36 Å and 8 Cu at 3.67 Å", "La2": "4 O at 2.42 Å, 4 Sb at 3.56 Å and 4 La at 3.77 Å [1 more Sb at 4.16 Å]", "Cu": "4 Sb (2 at 2.58 and 2 at 2.61 Å), 4 Cu at 3.02 Å and 2 La at 3.67 Å", "Sb1": "4 Cu at 2.58 Å and 4 La at 3.56 Å [1 more La at 4.16 Å]", "Sb2": "4 Cu at 2.61 Å, 1 Sb at 2.98 Å and 4 La at 3.36 Å", "O": "4 La at 2.42 Å [OLa₄ tetrahedron, angles 103 to 124°]"}, "lowest_mixture_of_other_formulas": [{"formula": "La2SbO2", "space_group": "Cmce", "share_of_atoms": 0.385, "formation_energy_eV_per_atom": -2.971, "structure_is_from": "our own calculations"}, {"formula": "LaCuSb2", "space_group": "P4/nmm", "share_of_atoms": 0.308, "formation_energy_eV_per_atom": -0.834, "structure_is_from": "the Materials Project"}, {"formula": "Cu", "share_of_atoms": 0.231}, {"formula": "Sb", "share_of_atoms": 0.077}], "energy_above_that_mixture_meV_per_atom": 36}, "structure": {"cell": {"a": 4.266, "c": 29.87}, "sites": [["La", "2a", 0, 0, 0], ["La", "4e", 0, 0, 0.288], ["Cu", "8g", 0, 0.5, 0.1], ["Sb", "4e", 0, 0, 0.1488], ["Sb", "4e", 0, 0, 0.4501], ["O", "4d", 0, 0.5, 0.25]], "relaxed_in": "r²SCAN", "before_relaxation": {"source": "a calculated one from the Open Quantum Materials Database", "space_group": "I4/mmm", "cell": {"a": 4.275, "c": 29.687}, "sites": [["La", "2a", 0, 0, 0], ["La", "4e", 0, 0, 0.288], ["Cu", "8g", 0, 0.5, 0.1001], ["Sb", "4e", 0, 0, 0.1495], ["Sb", "4e", 0, 0, 0.4508], ["O", "4d", 0, 0.5, 0.25]]}}, "notes_on_the_results": {"notes": ["Through its 4 O, La2 shares edges with 4 La, and corners with 4 La (La–O–La 124°). That count leaves out Cu and Sb.", "No lower state came from starting with parallel spins."]}, "run_times": {"relaxation_and_ground_state": ["The learned potential PET-MAD, first guess at the structure, which DFT may not use (13 atoms): 15 s on 4 vCPUs (AMD EPYC).", "r²SCAN single point, 5 runs (13 atoms): from 15 s (128 k-points, light settings) to 34 s (324 k-points) on 4 vCPUs (Intel Xeon), summing to 1.9 min.", "r²SCAN relaxation, 2 runs (13 atoms): 8 s (243 k-points, 6 steps) and 17 s (324 k-points, 4 steps) on 16 vCPUs.", "r²SCAN single point with band energies (13 atoms, 243 k-points, bands at 106 k-points): 21 s on 16 vCPUs (Intel Xeon).", "r²SCAN single point with density of states (13 atoms, 81 k-points, 648-point k-mesh for the density of states): 21 s on 16 vCPUs (Intel Xeon).", "r²SCAN+SOC single point with density of states (13 atoms, 81 k-points, 648-point k-mesh for the density of states): 25 s on 16 vCPUs (AMD EPYC).", "Together these used 33 vCPU-minutes."]}}